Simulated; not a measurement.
{"title": "HCl breaking the Ge–Ge dimer bond of (*Ge)₂(*GeBr)GeBr, on Ge(100)-(2×1), with one Br on each dimer atom", "sort": "cleavage of a dimer bond", "process": "chemical etching, by neutral molecules or atoms in a vacuum, with no ions, light or solvent", "equation": "(*Ge)₂(*GeBr)GeBr + HCl(g) → (*Ge)₂GeBrCl + *GeHBr", "notation": "A star marks an atom that is bound to the rest of the solid, a dot a dangling bond, and (g) one molecule or atom in the gas.", "surface": "Ge(100)-(2×1), with one Br on each dimer atom. It was made from the H-ended face, with Br in place of each H.", "molecules": ["HCl, hydrogen chloride"], "series": [{"series": "A molecule breaks one of a surface atom's bonds (the proton's relay: none; the surface: Ge(100)-(2×1), with one Br on each dimer atom; the site: 1; the bond: to *GeBr (a dimer bond); the atom's end groups: Br; the atom's bonds to the solid: 3)", "what_changes": "the etchant", "here": "HCl"}, {"series": "A molecule breaks one of a surface atom's bonds (the etchant: HCl; the proton's relay: none; the atom's end groups: Br; the atom's bonds to the solid: 3; the kind of bond: one to the solid)", "what_changes": "the surface and its site", "here": "Ge(100)-(2×1), with one Br on each dimer atom; site 1; (*Ge)₂(*GeBr)GeBr; bond to *GeBr (a dimer bond)"}, {"series": "A molecule breaks one of a surface atom's bonds (the etchant: HCl; the proton's relay: none; the surface: Ge(100)-(2×1), with one Br on each dimer atom; the site: 1; the atom's end groups at first: Br; the kind of bond: one to the solid; the earlier steps' gas: Br₂)", "what_changes": "the number of earlier steps on that atom", "here": "0, (*Ge)₂(*GeBr)GeBr, bond to *GeBr (a dimer bond)"}], "method": {"slab": "The slab was cut from the bulk crystal, with 7 atomic layers and an H-capped back. The lowest 2 layers and their H are held. For this record DFT relaxed all but the 32 held atoms of the slab's 80 (Ge₅₆H₁₆Br₈), in a periodic cell of 11.31 by 11.31 Å at 90° (1.28 nm²) that is 27.5 Å high. The cell's sides and the held atoms' places were set beforehand, with our DFT code, another plane-wave PAW code.", "dft": "Plane-wave PAW DFT in VASP 6.6.1, with a cutoff of 500 eV, a 2×2 mesh of k-points shifted from Γ by 0.5 and 0.5 of a step, Gaussian smearing of 0.01 eV and a dipole correction. Each gas is one molecule in a box, at the same cutoff. The PAW datasets are VASP's Br_GW, Cl_h, Ge_GW, Ge_d and H_GW, whose projectors are applied in real space on slabs. Of an element's two, the one with the d shell as valence is for its atoms in the bonds that the search named, those that leave, those bound to N, O or F before the step, and a gas's. Structures were converged on r²SCAN+rVV10's own forces, to 0.045 eV/Å unless a doubt says otherwise, by our optimiser, in which a learned potential only chooses the next point. A few later relaxations took BFGS steps instead. Each energy is then a single point from a fresh start, with its total moment held at a whole number. Where a closed shell on a slab had orbitals that polarise easily, or a narrow gap, a start with opposed moments was tried too, and a triplet if that won, if the gap was narrow or, in r²SCAN+rVV10, if one atom had filled and empty levels close together. A molecule with a small gap was tried at other total moments. Other methods began from r²SCAN+rVV10's moments, and on a slab kept an open shell's total. The lowest state is given, and that search can miss a lower one. The values in HSE06-D3(BJ), rev-vdW-DF2 and RPBE are such single points on r²SCAN+rVV10's structures, and not those methods' own minima or saddles. RPBE has no dispersion term, so can put a state that dispersion binds, as it does a large adsorbed molecule, far too high. Short launches in RPBE start each run, seed its spins, and print the charges of r²SCAN+rVV10's orbitals, which they then hold still. Their energies and forces, of which VASP can warn, aren't used. HSE06's exact exchange is on VASP's coarser grid (PRECFOCK = Fast), which by an estimate puts about 1% of such cases off by 0.02 to 0.05 eV, or over 10% of a small value.", "search": "Paths were searched with the potential PET-MAD (PET-MAD-S 1.6, learned from r²SCAN without spin), with D3(BJ) added. From 1 choice of reacting atoms it relaxed 110 poses with the bonds half made, tried to climb from 16 of them to saddles, and drove the bonds from 10 other starts, and found 19 paths, repeats included. 3 of the lowest paths were then tried in DFT. The record gives one that runs downhill from the gas if there is one, and otherwise the lowest, preferring those without side reactions. Each saddle has a negative curvature in DFT, and was followed down on both sides. A lower path, or another reaction altogether, may exist. Any barrier between the gas and the path's start wasn't searched for in DFT. Beside those counts, a second search from 33 new starts, with another learned potential, offered DFT two further paths. The path that is given came from it. The lowest product was also sought by a second search, from new starts.", "clusters": "A value “on a cluster” is the slab's in HSE06-D3(BJ), plus the named method's less HSE06-D3(BJ)'s on H13Br2ClGe9, which is cut from each structure around the reacting atoms, with H on its 12 cut bonds. A gas is its own cluster. Those runs are PySCF's, all-electron and scalar-relativistic (X2C), with density fitting and no counterpoise correction. The functionals are in x2c-TZVPPall with added diffuse functions, and the VV10 and rVV10 terms are evaluated on densities that were converged without them. Whatever the cluster leaves out, such as most of a molecule's binding by dispersion, stays the hybrid's. As a test of the cut, the change from r²SCAN+rVV10 to HSE06-D3(BJ) in the barrier differs by 0.03 eV between cluster and slab, or 2% of that value. In six steps of deposition, ωB97M-V's values on a cluster lay a mean 0.07 eV (6%) from its values on the whole slab in our DFT code, mostly binding more, and 0.19 eV (25%) for one adsorption.", "zero_point_terms": "They are harmonic, from the vibrations of 10 atoms at and around the reacting bonds, with all the others held. DFT's are from central differences of 0.03 Å, which soften the turning of an X–H, so that a free H₂'s or HF's reads up to about 200i cm⁻¹. "}, "known_errors": ["Where 17 saddles from the same search were set against experiments, mostly for small molecules on silicon and metals, r²SCAN+rVV10's energy from the gas was off by 0.38 eV on average (70% of their mean size), and too low in 16. Against seven measured activation energies of eliminations from silanes, halodisilanes and germanes in the gas, r²SCAN+rVV10 with zero-point terms was off by 0.18 eV on average (8%), and missed our mark on the changes between like reactions (0.28 eV off, or about 100% of their mean size). On those molecules ωB97M-V (7%) and CCSD(T) (5%) met our marks. The highest step of one atom's removal didn't predict the measured activation energies of eight whole etches of Si and SiO₂, and missed our mark. Three of those, all by halogens or their atoms, had a stage for which no path to a stable product was found, and the other five were off by 0.8 eV on average (about 80%). These checks, and any counts of repeated searches, are from calculations in our DFT code, another code. The quickest 26 of 28 steps that were searched afresh in both codes had the same sort of outcome, though in one a search found only a part of the path. Their r²SCAN+rVV10 barriers and other energies differed by a mean 0.018 eV (under 2%), and by at most 0.05 eV but for two reaction energies (0.13 and 0.28 eV), whose searches probably found different products. The other 2 weren't compared.", "In a random 44 steps with a whole barrier, a harder search from another seed moved that by a mean 0.04 eV (3%), and lowered no highest saddle by over 0.05 eV, but in two it found only a barrier 0.3 or 0.5 eV (5 or 48%) higher. Of eight with a partial or stray path, it lowered one by 1.05 eV (75% of those barriers' mean). Of 11 with no barrier, it gave a saddle in one. ", "Energies are electronic ones, extrapolated to no smearing, with no zero-point, thermal or entropy terms and no spin–orbit coupling. They hold for this slab and coverage, and the slab's size wasn't varied for this case."], "reacting_bonds": {"mechanism_searched": "The reacting Ge atom gains Cl, and the Ge atom from which it parts gains H.", "site_and_mechanism": "directly", "bonds_to_form": ["Ge49–Cl81", "Ge52–H82"], "bonds_to_break": ["Cl81–H82", "Ge49–Ge52"]}, "outcome": "One saddle was found on the path.", "values": [{"quantity": "barrier", "definition": "The energy of the saddle less that of the path's start.", "eV": {"r²SCAN+rVV10": 1.9, "HSE06-D3(BJ)": 1.98, "rev-vdW-DF2": 1.71, "RPBE": 2.44, "ωB97M-V on a cluster": 2.14}, "agreement": "The slab's 3 methods with dispersion span 0.27 eV, or 14% of r²SCAN+rVV10's value.", "zero_point_term_to_add_eV": {"r²SCAN+rVV10": -0.08}}, {"quantity": "saddle's energy from the gas", "definition": "The energy of the saddle less that of the reactants apart. It's negative where the saddle lies below the gas's level.", "eV": {"r²SCAN+rVV10": 1.71, "HSE06-D3(BJ)": 1.78, "rev-vdW-DF2": 1.53, "RPBE": 2.45, "ωB97M-V on a cluster": 1.98}, "agreement": "The slab's 3 methods with dispersion agree on the sign, and span 0.25 eV, or 15% of r²SCAN+rVV10's value. RPBE, without dispersion, has the same sign as r²SCAN+rVV10.", "zero_point_term_to_add_eV": {"r²SCAN+rVV10": -0.06}}, {"quantity": "reverse barrier", "definition": "The energy of the saddle less that of the path's end.", "eV": {"r²SCAN+rVV10": 1.19, "HSE06-D3(BJ)": 1.29, "rev-vdW-DF2": 1.0, "RPBE": 0.99, "ωB97M-V on a cluster": 1.51}, "agreement": "The slab's 3 methods with dispersion span 0.29 eV, or 24% of r²SCAN+rVV10's value.", "zero_point_term_to_add_eV": {"r²SCAN+rVV10": -0.11}}, {"quantity": "adsorption energy", "definition": "The energy of the path's start less that of the reactants apart. It's negative where the gas binds, before it reacts. Only places near the reacting sites were searched.", "eV": {"r²SCAN+rVV10": -0.19, "HSE06-D3(BJ)": -0.2, "rev-vdW-DF2": -0.19, "RPBE": 0.01, "ωB97M-V on a cluster": -0.17}, "agreement": "The slab's 3 methods with dispersion agree on the sign, and span 0.01 eV, or 5% of r²SCAN+rVV10's value.", "zero_point_term_to_add_eV": {"r²SCAN+rVV10": 0.02}}, {"quantity": "reaction energy", "definition": "The energy of the path's end less that of the reactants apart. It's negative where the step releases energy. The product is the minimum in which this path ends, and may not be the lowest.", "eV": {"r²SCAN+rVV10": 0.52, "HSE06-D3(BJ)": 0.5, "rev-vdW-DF2": 0.53, "RPBE": 1.47, "ωB97M-V on a cluster": 0.46}, "agreement": "The slab's 3 methods with dispersion agree on the sign, and span 0.03 eV, or 6% of r²SCAN+rVV10's value. RPBE, without dispersion, has the same sign as r²SCAN+rVV10.", "zero_point_term_to_add_eV": {"r²SCAN+rVV10": 0.05}}, {"quantity": "reaction energy to the lowest product found", "definition": "The same equation's energy, to the lowest product found, which was built from another form of it by exchanging the places of unlike groups on one or two atoms, and relaxed by DFT. No path to that product was calculated. This case's series take this value. Its route or site: directly. In it Ge49 is bonded to Cl81, Br73, Ge41 and Ge42; Ge52 is bonded to H82, Br76, Ge45 and Ge44; Cl81 is bonded to Ge49; H82 is bonded to Ge52.", "eV": {"r²SCAN+rVV10": 0.13, "HSE06-D3(BJ)": 0.12, "rev-vdW-DF2": 0.17, "RPBE": 1.15}, "agreement": "The slab's 3 methods with dispersion agree on the sign, and span 0.05 eV, or 38% of r²SCAN+rVV10's value. RPBE, without dispersion, has the same sign as r²SCAN+rVV10."}], "rate_constants": {"about": "log₁₀ of rates in s⁻¹ over one saddle at one site, by harmonic transition-state theory. Each takes its method's energies, and r²SCAN+rVV10's quantum vibrations of the atoms that the zero-point terms cover, with those under 50 cm⁻¹ raised to that. The spread is that of the methods with dispersion. It isn't the whole error, since tunnelling, other paths, anharmonic motion and the other atoms' entropy are left out. None is given where a barrier is too low for the theory, or from a molecule that the method binds by under 3kT. They haven't been checked against measurements, and aren't rates of growth or etching.", "tables": [{"of": "From the gas over the saddle. It's for a free site and an ideal gas at 1 Torr, and holds while adsorbed molecules mostly desorb again. None is given where they would mostly fill the site.", "rates": [{"celsius": 25, "log10_per_second": {"r²SCAN+rVV10": -25.2, "HSE06-D3(BJ)": -26.4, "rev-vdW-DF2": -22.0, "RPBE": -37.7, "ωB97M-V on a cluster": -29.6}, "spread_in_decades": 7.6}, {"celsius": 250, "log10_per_second": {"r²SCAN+rVV10": -13.1, "HSE06-D3(BJ)": -13.8, "rev-vdW-DF2": -11.3, "RPBE": -20.2, "ωB97M-V on a cluster": -15.6}, "spread_in_decades": 4.3}, {"celsius": 600, "log10_per_second": {"r²SCAN+rVV10": -6.5, "HSE06-D3(BJ)": -6.9, "rev-vdW-DF2": -5.4, "RPBE": -10.8, "ωB97M-V on a cluster": -8.0}, "spread_in_decades": 2.6}]}, {"of": "From the path's start over the saddle. The molecule can desorb instead, so this doesn't rank gases by how readily they react.", "rates": [{"celsius": 25, "log10_per_second": {"r²SCAN+rVV10": -19.2, "HSE06-D3(BJ)": -20.6, "rev-vdW-DF2": -16.0, "RPBE": null, "ωB97M-V on a cluster": -23.3}, "spread_in_decades": 7.3}, {"celsius": 250, "log10_per_second": {"r²SCAN+rVV10": -6.1, "HSE06-D3(BJ)": -6.9, "rev-vdW-DF2": -4.3, "RPBE": null, "ωB97M-V on a cluster": -8.4}, "spread_in_decades": 4.1}]}, {"of": "Backwards from the path's end over the saddle.", "rates": [{"celsius": 25, "log10_per_second": {"r²SCAN+rVV10": -5.3, "HSE06-D3(BJ)": -7.0, "rev-vdW-DF2": -2.1, "RPBE": -1.9, "ωB97M-V on a cluster": -10.8}, "spread_in_decades": 8.7}, {"celsius": 250, "log10_per_second": {"r²SCAN+rVV10": 2.8, "HSE06-D3(BJ)": 1.9, "rev-vdW-DF2": 4.7, "RPBE": 4.8, "ωB97M-V on a cluster": -0.3}, "spread_in_decades": 5.0}, {"celsius": 600, "log10_per_second": {"r²SCAN+rVV10": 7.2, "HSE06-D3(BJ)": 6.6, "rev-vdW-DF2": 8.3, "RPBE": 8.4, "ωB97M-V on a cluster": 5.3}, "spread_in_decades": 3.0}]}]}, "states": {"about": "All of these are r²SCAN+rVV10's, unless a key names another method. An atom's number is its place in the cell, and a bonded neighbour is any atom within about 1.3 times the sum of the covalent radii, which at a saddle can be a mere contact. Energies count from the surface before the step, with any arriving gas far away. An imaginary wavenumber is from DFT's curvature along a direction that the optimiser's model gave, so its size is roughly a lower limit. Stiff vibrations are the harmonic ones above 1300 cm⁻¹, of the atoms around the reacting bonds alone. A slab's gap and edges are those of the whole thin slab at its k-points, surface states and underside included, so they aren't the material's own. Those points omit Γ, so they can overstate even the slab's gap, and serve only to compare states. Where a molecule has no bound empty level, its LUMO is a state of its box. The dipole is the whole cell's, and is positive where its positive end is on top. Bader's charges are left out where their basins were doubtful, and on a slab with covalent bonds between like atoms, where their signs can mislead. Hirshfeld's are on another scale, and are usually several times smaller. ", "in_order": [{"state": "the surface before the step", "is": "a minimum", "lengths_Å": {"Ge49–Ge52": 2.52}, "bonded_neighbours_Å": {"Ge49": "Br73 2.30, Ge42 2.45, Ge41 2.45, Ge52 2.52", "Ge52": "Br76 2.30, Ge44 2.45, Ge45 2.45, Ge49 2.52"}, "hirshfeld_charges_e": {"Ge49": 0.09, "Ge52": 0.09}, "gap_eV": {"r²SCAN+rVV10": 1.26, "HSE06-D3(BJ)": 1.64}, "band_edges_from_the_vacuum_eV": {"r²SCAN+rVV10": {"highest_filled": -6.04, "lowest_empty": -4.78}, "HSE06-D3(BJ)": {"highest_filled": -6.29, "lowest_empty": -4.66}}, "dipole_e_Å": -0.91}, {"state": "the arriving gas", "is": "a molecule of HCl", "lengths_Å": {"Cl81–H82": 1.28}, "stiff_vibrations_per_cm": [2979], "bonded_neighbours_Å": {"Cl81": "H82 1.28", "H82": "Cl81 1.28"}, "hirshfeld_charges_e": {"Cl81": -0.11, "H82": 0.11}, "homo_lumo_gap_eV": {"r²SCAN+rVV10": 7.79, "HSE06-D3(BJ)": 8.3}}, {"state": "the path's start", "is": "a minimum", "energy_eV": -0.19, "lengths_Å": {"Ge49–Cl81": 5.48, "Ge52–H82": 4.2, "Cl81–H82": 1.29, "Ge49–Ge52": 2.52}, "stiff_vibrations_per_cm": [2864], "bonded_neighbours_Å": {"Ge49": "Br73 2.30, Ge42 2.45, Ge41 2.45, Ge52 2.52", "Ge52": "Br76 2.32, Ge45 2.45, Ge44 2.45, Ge49 2.52", "Cl81": "H82 1.29", "H82": "Cl81 1.29"}, "hirshfeld_charges_e": {"Ge49": 0.09, "Ge52": 0.09, "Cl81": -0.13, "H82": 0.06}, "gap_eV": {"r²SCAN+rVV10": 1.26, "HSE06-D3(BJ)": 1.63}, "dipole_e_Å": -1.11}, {"state": "the saddle", "is": "a saddle", "energy_eV": 1.71, "lengths_Å": {"Ge49–Cl81": 2.5, "Ge52–H82": 1.86, "Cl81–H82": 1.47, "Ge49–Ge52": 3.05}, "angles_deg": {"H82–Cl81–Ge49": 65, "Ge52–Ge49–Cl81": 73, "Cl81–H82–Ge52": 173, "Ge49–Ge52–H82": 49}, "imaginary_wavenumber_per_cm": 636, "bonded_neighbours_Å": {"Ge49": "Br73 2.35, Ge42 2.45, Ge41 2.46, Ge52 3.05, Cl81 2.50", "Ge52": "H82 1.86, Br76 2.34, Ge44 2.42, Ge45 2.43, Ge49 3.05", "Cl81": "H82 1.47, Ge49 2.50", "H82": "Cl81 1.47, Ge52 1.86"}, "hirshfeld_charges_e": {"Ge49": 0.16, "Ge52": 0.04, "Cl81": -0.01, "H82": 0.01}, "gap_eV": {"r²SCAN+rVV10": 0.98, "HSE06-D3(BJ)": 1.36}, "dipole_e_Å": -0.88}, {"state": "the path's end", "is": "a minimum", "energy_eV": 0.52, "lengths_Å": {"Ge49–Cl81": 2.16, "Ge52–H82": 1.56, "Cl81–H82": 2.61, "Ge49–Ge52": 3.63}, "stiff_vibrations_per_cm": [1943], "bonded_neighbours_Å": {"Ge49": "Cl81 2.16, Br73 2.33, Ge42 2.46, Ge41 2.47", "Ge52": "H82 1.56, Br76 2.29, Ge44 2.42, Ge45 2.43", "Cl81": "Ge49 2.16", "H82": "Ge52 1.56"}, "hirshfeld_charges_e": {"Ge49": 0.17, "Ge52": 0.13, "Cl81": -0.11, "H82": -0.1}, "gap_eV": {"r²SCAN+rVV10": 1.27, "HSE06-D3(BJ)": 1.64}, "dipole_e_Å": -0.94}]}, "structures": {"about": "Positions in Å of the reacting groups and the atoms that hold them, with the vacuum along +z. The minima and saddles are r²SCAN+rVV10's. The slab is periodic in its plane, so two bonded atoms may be printed a cell apart.", "the path's start": "Ge41 4.31 4.18 14.04; Ge42 7.13 7.01 14.03; Ge44 7.01 1.48 14.04; Ge45 9.84 4.31 14.03; Ge49 6.18 5.14 15.30; Ge52 7.96 3.36 15.29; Br73 5.69 5.65 17.49; Br76 8.51 2.80 17.47; Cl81 8.52 5.59 20.23; H82 8.55 4.89 19.15", "the saddle": "Ge41 4.30 4.10 13.98; Ge42 7.22 7.02 13.99; Ge44 7.01 1.47 13.99; Ge45 9.84 4.29 13.99; Ge49 5.89 5.42 15.30; Ge52 8.04 3.27 15.25; Br73 4.35 6.92 16.24; Br76 9.07 2.17 17.04; Cl81 6.50 4.94 17.67; H82 7.24 4.15 16.67", "the path's end": "Ge41 4.32 4.16 14.06; Ge42 7.14 7.02 14.06; Ge44 7.02 1.36 13.99; Ge45 9.94 4.29 14.01; Ge49 5.73 5.61 15.49; Ge52 8.27 3.02 15.22; Br73 4.12 7.07 16.32; Br76 8.57 2.58 17.44; Cl81 6.45 5.13 17.47; H82 7.16 4.12 15.18"}, "run_times": ["search for the step's paths with the learned potential PET-MAD and D3(BJ) (82 atoms): 1,316 s on 16 vCPUs (AMD EPYC).", "starts for a second search with the learned potential PET-MAD and D3(BJ) (82 atoms): 273 s on 8 vCPUs (AMD EPYC).", "searches for saddles and their ends with a learned potential, and not DFT (82 atoms): 41 s on one shared H100.", "single points on a second search's paths with the learned potential PET-MAD and D3(BJ) (82 atoms): 34 s on 4 vCPUs (AMD EPYC).", "search for the lowest product with the learned potential PET-MAD and D3(BJ) (82 atoms): 99 s on 16 vCPUs (Intel Xeon).", "first guesses at the step's saddles with the learned potential PET-MAD and D3(BJ) (82 atoms): 141 s on 16 vCPUs (Intel Xeon).", "relaxations with a learned potential, and not DFT (82 atoms): 38 s on one shared H100.", "checks of the proposed structures with the learned potential PET-MAD and D3(BJ) (82 atoms): 25 s on 8 vCPUs (AMD EPYC).", "single points of a molecule or a capped cluster in HSE06-D3(BJ), ωB97M-V, r²SCAN+rVV10, in a triple-zeta basis, in PySCF, 4 runs (23 to 25 atoms): 321 to 561 s each on 32 vCPUs (AMD EPYC, Intel Xeon).", "single points of a molecule or a capped cluster in HSE06-D3(BJ), ωB97M-V, r²SCAN+rVV10, in a triple-zeta basis, in PySCF (2 atoms): 6 s on 8 vCPUs (AMD EPYC)."]}